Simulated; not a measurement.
{"title": "Infrared bands before and after a step. First ligand exchange, on β-Si₃N₄(0001) with 6.0 NH₂ and 6.0 NH per nm²: SiPh(OMe)₃ binds at N–H and loses OMe as MeOH", "sort": "first ligand exchange", "process": "Steps of this sort occur in an inhibitor's adsorption for area-selective deposition. These molecules and this surface are one of many combinations that were calculated for comparison, and need not be a working process.", "equation": "N–H* + SiPh(OMe)₃ → N–SiPh(OMe)₂* + MeOH", "notation": "A star marks what is bound to the surface. Ph is phenyl and OMe is methoxo.", "surface": "β-Si₃N₄(0001) with 6.0 NH₂ and 6.0 NH per nm²", "molecules": ["SiPh(OMe)₃, trimethoxy(phenyl)silane", "MeOH, methanol"], "series": [{"series": "on several surfaces: SiPh(OMe)₃ binds at X–H and loses OMe as MeOH", "what_changes": "the surface", "here": "β-Si₃N₄(0001) with 6.0 NH₂ and 6.0 NH per nm²"}, {"series": "on β-Si₃N₄(0001) with 6.0 NH₂ and 6.0 NH per nm²: a precursor of Si binds at N–H and loses OMe as MeOH", "what_changes": "the rest of the precursor", "here": "SiPh(OMe)₃"}], "method": {"structures": "The slab was cut from the bulk crystal, with five atomic planes. Its lowest layers are held at the bulk's places, and their cut bonds are capped with H. Its top was annealed with the learned potential PET-MAD-S 1.6, and r²SCAN+rVV10 then chose among several forms. The cell has r²SCAN+rVV10's own lattice constants. The crystal's own narrow channels run straight through the slab, to its held back. A learned potential (or in a few steps a rule) proposed the step's product, and r²SCAN+rVV10 in our DFT code relaxed it and the surface before the step. Lower forms may exist. The periodic cell is 13.16 by 13.16 Å at 120°, with about 10 Å of vacuum along z. For this record each method relaxed all but the 60 held atoms again, in that same cell, by our quasi-Newton optimiser on VASP's forces, to 0.015 eV/Å unless a doubt says otherwise.", "dft": "Plane-wave PAW DFT in VASP 6.6.1, with a cutoff of 520 eV, the Γ point alone, Gaussian smearing of 0.01 eV, a dipole correction, and no spin unless a note says so. A value is r²SCAN+rVV10's unless it names another method.", "vibrations": "Each method's force constants are from central differences of its forces, at ±0.03 Å, or ±0.015 Å for an H on C, N, O, F or another H. Only the atoms whose positions are listed move: the added and the reacting groups, some other groups whose bond to H the step stretches, shortens or turns, and some of the atoms that hold them. The others are held in place, and atoms that a translation of the slab relates share their constants.", "bands": "A band gathers nearby modes with one assignment, and gives their summed intensity and their mean wavenumber, weighted by the intensities of r²SCAN+rVV10's modes. Another method's modes, and those with every moving H replaced by D, are matched by overlap, and left out where that is poor. Modes under 300 cm⁻¹ aren't given, nor the slab's own, nor most that are dark because like groups move out of phase. A band's coupling is the kinetic energy that the held neighbours would have as free masses, as a share of its own. It's stated from 4%, where the band is less sure, and the band is left out from 8%, or from 30% for a ligand's own motion. Some that are given still lie among the slab's own phonons, and would mix with them.", "assignments": "Our code makes the assignments, by each bond's share of the potential energy and the bends' kinetic energies. Shares are rough for bends, and for bonds in a ring or a bridge, so a name with a share under half is unsure too. “On” lists a group's bonded neighbours, and a dash says nothing of a bond's order. Symmetric and antisymmetric compare a bridge's bonds to like atoms, and otherwise the like bonds of the atom that is named first. A skeletal bend changes the directions of the named atom's bonds to heavy atoms. Its share is scaled down above 1100 cm⁻¹, where such motion is mostly recoil. A group is called hydrogen-bonded if its H points towards a C, N, O or F within 2.2 Å, and weakly so within 2.6 Å. Those limits are 2.3 and 2.9 Å for a heavier chalcogen or halogen, and 1.8 and 2.05 Å for a hydride. A force constant is the Cartesian one between the bond's two atoms, along the bond, and not a valence one.", "intensities": "An intensity is the usual double-harmonic one, per mole of cells, for only the named directions of the field. The normal one is from the slope of the whole cell's dipole, so it includes the slab's screening, and is that for a field in the vacuum. That slope is found from the forces in fields of ±0.1 V/Å in PBEsol, and otherwise from the displacements. The in-plane one sums both directions, from PBEsol's Born charges by perturbation theory, with no dipole correction. These are rough on so few k-points, and what their sum misses zero by is taken off the slab's own heavy atoms. ", "anharmonicity": "“With anharmonicity” is an estimate for stretches of H, which takes each bond as a Morse oscillator whose exponent is from DFT's forces at ±0.06 Å, with one exponent for all of a carbon's H. It's rough for hydrogen-bonded groups."}, "known_errors": ["Against 27 measured bands of groups on oxides and nitrides, mostly as powders or films, r²SCAN+rVV10's wavenumbers (with anharmonicity for stretches of H, and otherwise harmonic) are a median 1.5% off, or 27 cm⁻¹, with 11 too high. 25 are within 6%, and the worst is 9% off. Of 24 differences of 20 cm⁻¹ or more between like bands, 19 have the right sign, and their median error is 60%. 2 more measured bands couldn't be matched with a calculated one. 1 hadn't finished, and couldn't turn the verdict. That missed our marks, which were a median of 2.5%, nine in ten within 6%, four signs in five, and differences to 50%.", "Intensities weren't checked on surfaces. In 21 measured bands of 8 small gases, r²SCAN+rVV10's are a median 18% off, and lie between 0.7 and 1.6 times the measured ones, which are themselves unsure by 10 to 20%.", "The former's intensities of over 10 km/mol changed by a median of under 1% (at most 87%).", "The former's intensities of over 10 km/mol changed by a median 3% (at most 25%).", "Wavenumbers are unscaled, and are for this one structure at rest, with its periodic images moving in phase. Overtones, Fermi resonances, line widths, temperature, other conformers and sites, and coupling to groups that are held are all left out."], "before_the_step": {"moving_atoms": "Si₃N₃H₆", "modes_given": "15 of 36", "bands": [{"assignment": "antisymmetric N–H stretch of weakly hydrogen-bonded NH₂ on Si", "at": "N134 N143 N152", "modes": 3, "harmonic_per_cm": {"r²SCAN+rVV10": 3600, "rev-vdW-DF2": 3491, "PBEsol": 3509}, "with_anharmonicity_per_cm": 3441, "harmonic_with_D_per_cm": 2654, "bond_Å": {"r²SCAN+rVV10": 1.011, "rev-vdW-DF2": 1.021, "PBEsol": 1.023}, "force_constant_eV_per_Å2": 41.8, "hydrogen_bond": "2.24 Å from H to N"}, {"assignment": "symmetric N–H stretch of weakly hydrogen-bonded NH₂ on Si", "at": "N134 N143 N152", "modes": 3, "harmonic_per_cm": {"r²SCAN+rVV10": 3498, "rev-vdW-DF2": 3391, "PBEsol": 3366}, "with_anharmonicity_per_cm": 3339, "harmonic_with_D_per_cm": 2529, "normal_intensity_km_per_mol": {"r²SCAN+rVV10": 0.0, "rev-vdW-DF2": 0.0, "PBEsol": 5.7}, "bond_Å": {"r²SCAN+rVV10": 1.011, "rev-vdW-DF2": 1.021, "PBEsol": 1.023}, "force_constant_eV_per_Å2": 41.8, "hydrogen_bond": "2.24 Å from H to N"}, {"assignment": "scissor of NH₂ on Si", "at": "N134 N143 N152", "modes": 3, "harmonic_per_cm": {"r²SCAN+rVV10": 1530, "rev-vdW-DF2": 1480, "PBEsol": 1442}, "range_per_cm": [1525, 1532], "by_field_per_cm": {"normal": 1532, "in_plane": 1525}, "harmonic_with_D_per_cm": 1148}, {"assignment": "rock of NH₂ on Si", "at": "N134 N143 N152", "modes": 3, "harmonic_per_cm": {"r²SCAN+rVV10": 875, "rev-vdW-DF2": 862, "PBEsol": 869}, "range_per_cm": [874, 909], "harmonic_with_D_per_cm": 697}, {"assignment": "Si–N stretch of NH₂ on Si", "at": "N134 N143 N152", "modes": 3, "harmonic_per_cm": {"r²SCAN+rVV10": 835, "rev-vdW-DF2": 810, "PBEsol": 827}, "range_per_cm": [833, 846], "by_field_per_cm": {"normal": 846, "in_plane": 833}, "harmonic_with_D_per_cm": 794, "bond_Å": {"r²SCAN+rVV10": 1.728, "rev-vdW-DF2": 1.741, "PBEsol": 1.732}, "force_constant_eV_per_Å2": 20.2}], "strongest_left_out_for_their_coupling": ["torsion of NH₂ on Si", "wag of NH₂ on Si"], "agreement": "rev-vdW-DF2's wavenumbers lie a mean 2.8% below r²SCAN+rVV10's, and it agrees on the order of 2 of 2 pairs of bands 20 to 200 cm⁻¹ apart. PBEsol's wavenumbers lie a mean 2.7% below r²SCAN+rVV10's, and it agrees on the order of 2 of 2 pairs of bands 20 to 200 cm⁻¹ apart.", "positions_Å": "Si86 1.54 9.81 11.77; Si89 3.90 11.62 11.77; Si92 1.14 12.76 11.77; N134 2.10 8.97 13.17; H137 2.03 9.51 14.03; H140 1.79 8.02 13.31; N143 4.34 12.52 13.17; H147 3.91 12.20 14.03; H149 5.32 12.73 13.30; N152 0.14 12.69 13.17; H155 0.64 12.48 14.03; H158 -0.53 13.43 13.31"}, "after_the_step": {"moving_atoms": "Si₄C₈H₁₆N₃O₂", "modes_given": "60 of 99", "bands": [{"assignment": "antisymmetric N–H stretch of weakly hydrogen-bonded NH₂ on Si", "at": "N143 N152", "modes": 2, "harmonic_per_cm": {"r²SCAN+rVV10": 3588, "rev-vdW-DF2": 3482, "PBEsol": 3478}, "with_anharmonicity_per_cm": 3428, "harmonic_with_D_per_cm": 2644, "bond_Å": {"r²SCAN+rVV10": 1.012, "rev-vdW-DF2": 1.021, "PBEsol": 1.024}, "force_constant_eV_per_Å2": 41.7, "hydrogen_bond": "2.34 Å from H to N or O"}, {"assignment": "symmetric N–H stretch of weakly hydrogen-bonded NH₂ on Si", "at": "N143 N152", "modes": 2, "harmonic_per_cm": {"r²SCAN+rVV10": 3475, "rev-vdW-DF2": 3370, "PBEsol": 3365}, "with_anharmonicity_per_cm": 3316, "harmonic_with_D_per_cm": 2512, "bond_Å": {"r²SCAN+rVV10": 1.014, "rev-vdW-DF2": 1.023, "PBEsol": 1.025}, "force_constant_eV_per_Å2": 41.2, "hydrogen_bond": "2.36 Å from H to N or O"}, {"assignment": "N–H stretch of hydrogen-bonded NH on two Si", "at": "N134", "modes": 1, "harmonic_per_cm": {"r²SCAN+rVV10": 3238, "rev-vdW-DF2": 3121, "PBEsol": 3036}, "with_anharmonicity_per_cm": 3041, "harmonic_with_D_per_cm": 2366, "bond_Å": {"r²SCAN+rVV10": 1.03, "rev-vdW-DF2": 1.041, "PBEsol": 1.048}, "force_constant_eV_per_Å2": 34.6, "hydrogen_bond": "1.94 Å from H to N"}, {"assignment": "C–H stretch of CH on two C", "at": "C161 C162 C163 C164 C165", "modes": 5, "harmonic_per_cm": {"r²SCAN+rVV10": 3160, "rev-vdW-DF2": 3080, "PBEsol": 3090}, "range_per_cm": [3135, 3168], "by_field_per_cm": {"normal": 3165, "in_plane": 3160}, "with_anharmonicity_per_cm": 3034, "harmonic_with_D_per_cm": 2340, "normal_intensity_km_per_mol": {"r²SCAN+rVV10": 5.2, "rev-vdW-DF2": 4.5, "PBEsol": 8.5}, "in_plane_intensity_km_per_mol": {"PBEsol": 39}, "bond_Å": {"r²SCAN+rVV10": 1.086, "rev-vdW-DF2": 1.095, "PBEsol": 1.097}, "force_constant_eV_per_Å2": 31.8}, {"assignment": "antisymmetric C–H stretch of CH₃ on O", "at": "C172 C182", "modes": 4, "harmonic_per_cm": {"r²SCAN+rVV10": 3068, "rev-vdW-DF2": 2983, "PBEsol": 2992}, "range_per_cm": [3053, 3081], "by_field_per_cm": {"normal": 3080, "in_plane": 3067}, "with_anharmonicity_per_cm": 2937, "harmonic_with_D_per_cm": 2276, "normal_intensity_km_per_mol": {"r²SCAN+rVV10": 14, "rev-vdW-DF2": 12, "PBEsol": 10}, "in_plane_intensity_km_per_mol": {"PBEsol": 95}, "bond_Å": {"r²SCAN+rVV10": 1.095, "rev-vdW-DF2": 1.103, "PBEsol": 1.106}, "force_constant_eV_per_Å2": 29.3}, {"assignment": "symmetric C–H stretch of CH₃ on O", "at": "C172 C182", "modes": 2, "harmonic_per_cm": {"r²SCAN+rVV10": 2982, "rev-vdW-DF2": 2903, "PBEsol": 2909}, "range_per_cm": [2979, 2988], "by_field_per_cm": {"normal": 2987, "in_plane": 2980}, "with_anharmonicity_per_cm": 2850, "harmonic_with_D_per_cm": 2136, "normal_intensity_km_per_mol": {"r²SCAN+rVV10": 34, "rev-vdW-DF2": 32, "PBEsol": 31}, "in_plane_intensity_km_per_mol": {"PBEsol": 120}, "bond_Å": {"r²SCAN+rVV10": 1.096, "rev-vdW-DF2": 1.104, "PBEsol": 1.106}, "force_constant_eV_per_Å2": 29.0}, {"assignment": "C–C stretch of CH on two C", "at": "C161 C162 C163 C164 C165", "share_percent": 60, "mixed_with": "bend of CH on two C (22%)", "modes": 2, "harmonic_per_cm": {"r²SCAN+rVV10": 1619, "rev-vdW-DF2": 1579, "PBEsol": 1589}, "range_per_cm": [1601, 1626], "harmonic_with_D_per_cm": 1581, "normal_intensity_km_per_mol": {"r²SCAN+rVV10": 0.2, "rev-vdW-DF2": 0.2, "PBEsol": 0.3}, "in_plane_intensity_km_per_mol": {"PBEsol": 1.5}, "bond_Å": {"r²SCAN+rVV10": 1.394, "rev-vdW-DF2": 1.399, "PBEsol": 1.397}, "force_constant_eV_per_Å2": 31.9}, {"assignment": "scissor of NH₂ on Si", "at": "N143 N152", "modes": 2, "harmonic_per_cm": {"r²SCAN+rVV10": 1526, "rev-vdW-DF2": 1479, "PBEsol": 1440}, "range_per_cm": [1522, 1528], "harmonic_with_D_per_cm": 1145}, {"assignment": "bend of CH on two C", "at": "C161 C162 C164 C165", "share_percent": 71, "mixed_with": "C–C stretch of CH on two C (25%)", "modes": 1, "harmonic_per_cm": {"r²SCAN+rVV10": 1511, "rev-vdW-DF2": 1471, "PBEsol": 1464}, "harmonic_with_D_per_cm": 1376, "normal_intensity_km_per_mol": {"r²SCAN+rVV10": 0.1, "rev-vdW-DF2": 0.0, "PBEsol": 0.6}, "in_plane_intensity_km_per_mol": {"PBEsol": 0.6}}, {"assignment": "antisymmetric deformation of CH₃ on O", "at": "C172 C182", "modes": 4, "harmonic_per_cm": {"r²SCAN+rVV10": 1482, "rev-vdW-DF2": 1439, "PBEsol": 1419}, "range_per_cm": [1479, 1496], "harmonic_with_D_per_cm": 1068, "normal_intensity_km_per_mol": {"r²SCAN+rVV10": 3.2, "rev-vdW-DF2": 3.3, "PBEsol": 6.2}, "in_plane_intensity_km_per_mol": {"PBEsol": 25}}, {"assignment": "umbrella of CH₃ on O", "at": "C172 C182", "modes": 2, "harmonic_per_cm": {"r²SCAN+rVV10": 1465, "rev-vdW-DF2": 1425, "PBEsol": 1403}, "range_per_cm": [1462, 1469], "harmonic_with_D_per_cm": 1114, "normal_intensity_km_per_mol": {"r²SCAN+rVV10": 1.4, "rev-vdW-DF2": 1.3, "PBEsol": 4.0}, "in_plane_intensity_km_per_mol": {"PBEsol": 8.1}}, {"assignment": "bend of CH on two C", "at": "C162 C163 C164", "share_percent": 54, "mixed_with": "C–C stretch of CH on two C (28%)", "modes": 1, "harmonic_per_cm": {"r²SCAN+rVV10": 1455, "rev-vdW-DF2": 1418, "PBEsol": 1413}, "normal_intensity_km_per_mol": {"r²SCAN+rVV10": 0.6, "rev-vdW-DF2": 0.7, "PBEsol": 1.3}, "in_plane_intensity_km_per_mol": {"PBEsol": 8.2}}, {"assignment": "C–C stretch of CH on two C", "at": "C161 C165", "share_percent": 57, "mixed_with": "bend of CH on two C (27%)", "modes": 1, "harmonic_per_cm": {"r²SCAN+rVV10": 1323, "rev-vdW-DF2": 1292, "PBEsol": 1284}, "normal_intensity_km_per_mol": {"r²SCAN+rVV10": 0.4, "rev-vdW-DF2": 0.3, "PBEsol": 0.8}, "in_plane_intensity_km_per_mol": {"PBEsol": 0.8}, "bond_Å": {"r²SCAN+rVV10": 1.399, "rev-vdW-DF2": 1.404, "PBEsol": 1.402}, "force_constant_eV_per_Å2": 30.8}, {"assignment": "bend of NH on two Si", "at": "N134", "modes": 1, "harmonic_per_cm": {"r²SCAN+rVV10": 1237, "rev-vdW-DF2": 1208, "PBEsol": 1209}}, {"assignment": "bend of CH on two C", "at": "C161 C162 C163 C164 C165", "modes": 2, "harmonic_per_cm": {"r²SCAN+rVV10": 1205, "rev-vdW-DF2": 1172, "PBEsol": 1161}, "range_per_cm": [1178, 1207], "harmonic_with_D_per_cm": 884, "normal_intensity_km_per_mol": {"r²SCAN+rVV10": 1.5, "rev-vdW-DF2": 0.9, "PBEsol": 1.9}, "in_plane_intensity_km_per_mol": {"PBEsol": 4.3}}, {"assignment": "rock of CH₃ on O", "at": "C172 C182", "modes": 4, "harmonic_per_cm": {"r²SCAN+rVV10": 1198, "rev-vdW-DF2": 1162, "PBEsol": 1155}, "range_per_cm": [1172, 1199], "harmonic_with_D_per_cm": 930}, {"assignment": "C–C stretch of CH on two C", "at": "C161 C162 C165", "share_percent": 27, "mixed_with": "Si–C stretch of C on two C and Si (21%); bend of CH on two C (18%)", "modes": 1, "harmonic_per_cm": {"r²SCAN+rVV10": 1139, "rev-vdW-DF2": 1108, "PBEsol": 1109}, "bond_Å": {"r²SCAN+rVV10": 1.398, "rev-vdW-DF2": 1.404, "PBEsol": 1.401}, "force_constant_eV_per_Å2": 30.8}, {"assignment": "mixed C–C stretch and bend of CH in the phenyl ring", "modes": 1, "harmonic_per_cm": {"r²SCAN+rVV10": 1095, "rev-vdW-DF2": 1068, "PBEsol": 1065}, "normal_intensity_km_per_mol": {"r²SCAN+rVV10": 0.3, "rev-vdW-DF2": 0.2, "PBEsol": 1.2}, "in_plane_intensity_km_per_mol": {"PBEsol": 1.6}}, {"assignment": "O–C stretch of CH₃ on O", "at": "C172 C182", "share_percent": 75, "modes": 2, "harmonic_per_cm": {"r²SCAN+rVV10": 1089, "rev-vdW-DF2": 1059, "PBEsol": 1088}, "range_per_cm": [1086, 1093], "harmonic_with_D_per_cm": 1109, "bond_Å": {"r²SCAN+rVV10": 1.424, "rev-vdW-DF2": 1.43, "PBEsol": 1.42}, "force_constant_eV_per_Å2": 20.8}, {"assignment": "mixed C–C stretch and skeletal bend of the phenyl ring", "modes": 2, "harmonic_per_cm": {"r²SCAN+rVV10": 1037, "rev-vdW-DF2": 1011, "PBEsol": 1012}, "range_per_cm": [1017, 1051], "normal_intensity_km_per_mol": {"r²SCAN+rVV10": 0.7, "rev-vdW-DF2": 0.9, "PBEsol": 1.6}}, {"assignment": "bend of CH on two C", "at": "C161 C162 C163 C164 C165", "modes": 2, "harmonic_per_cm": {"r²SCAN+rVV10": 998, "rev-vdW-DF2": 964, "PBEsol": 968}, "range_per_cm": [989, 1004], "harmonic_with_D_per_cm": 823, "normal_intensity_km_per_mol": {"r²SCAN+rVV10": 0.4, "rev-vdW-DF2": 0.2, "PBEsol": 11}}, {"assignment": "antisymmetric Si–N stretch of NH on two Si", "at": "N134", "modes": 1, "harmonic_per_cm": {"r²SCAN+rVV10": 991, "rev-vdW-DF2": 957, "PBEsol": 964}, "bond_Å": {"r²SCAN+rVV10": 1.709, "rev-vdW-DF2": 1.722, "PBEsol": 1.719}, "force_constant_eV_per_Å2": 20.7}, {"assignment": "bend of CH on two C", "at": "C161 C163 C165", "modes": 1, "harmonic_per_cm": {"r²SCAN+rVV10": 933, "rev-vdW-DF2": 900, "PBEsol": 908}, "harmonic_with_D_per_cm": 761, "normal_intensity_km_per_mol": {"r²SCAN+rVV10": 0.2, "rev-vdW-DF2": 0.1, "PBEsol": 0.6}}, {"assignment": "rock of NH₂ on Si", "at": "N143 N152", "modes": 2, "harmonic_per_cm": {"r²SCAN+rVV10": 917, "rev-vdW-DF2": 900, "PBEsol": 903}, "range_per_cm": [912, 930], "by_field_per_cm": {"normal": 930, "in_plane": 916}, "harmonic_with_D_per_cm": 718}, {"assignment": "bend of CH on two C", "at": "C161 C162 C164 C165", "modes": 1, "harmonic_per_cm": {"r²SCAN+rVV10": 867, "rev-vdW-DF2": 835, "PBEsol": 841}, "harmonic_with_D_per_cm": 676, "normal_intensity_km_per_mol": {"r²SCAN+rVV10": 0.4, "rev-vdW-DF2": 0.4, "PBEsol": 0.2}}, {"assignment": "Si–N stretch of NH₂ on Si", "at": "N143 N152", "modes": 2, "harmonic_per_cm": {"r²SCAN+rVV10": 842, "rev-vdW-DF2": 816, "PBEsol": 829}, "range_per_cm": [837, 849], "by_field_per_cm": {"normal": 848, "in_plane": 841}, "harmonic_with_D_per_cm": 799, "bond_Å": {"r²SCAN+rVV10": 1.727, "rev-vdW-DF2": 1.739, "PBEsol": 1.732}, "force_constant_eV_per_Å2": 20.2}, {"assignment": "antisymmetric Si–O stretch of O on C and Si", "at": "O173 O183", "share_percent": 65, "modes": 1, "harmonic_per_cm": {"r²SCAN+rVV10": 822, "rev-vdW-DF2": 792, "PBEsol": 802}, "harmonic_with_D_per_cm": 792, "bond_Å": {"r²SCAN+rVV10": 1.647, "rev-vdW-DF2": 1.663, "PBEsol": 1.659}, "force_constant_eV_per_Å2": 22.7}, {"assignment": "symmetric Si–N stretch of NH on two Si", "at": "N134", "share_percent": 33, "mixed_with": "symmetric Si–O stretch of O on C and Si (27%)", "modes": 1, "harmonic_per_cm": {"r²SCAN+rVV10": 798, "rev-vdW-DF2": 772, "PBEsol": 780}, "normal_intensity_km_per_mol": {"r²SCAN+rVV10": 0.0, "rev-vdW-DF2": 0.2, "PBEsol": 0.0}, "bond_Å": {"r²SCAN+rVV10": 1.722, "rev-vdW-DF2": 1.735, "PBEsol": 1.732}, "force_constant_eV_per_Å2": 18.9}, {"assignment": "bend of CH on two C", "at": "C162 C163 C164", "share_percent": 40, "mixed_with": "skeletal bend at C on two C and Si (34%)", "modes": 1, "harmonic_per_cm": {"r²SCAN+rVV10": 753, "rev-vdW-DF2": 726, "PBEsol": 729}}, {"assignment": "skeletal bend at Si on C, N and two O", "at": "Si160", "share_percent": 20, "mixed_with": "Si–C stretch of C on two C and Si (18%)", "modes": 1, "harmonic_per_cm": {"r²SCAN+rVV10": 742, "rev-vdW-DF2": 720, "PBEsol": 723}, "harmonic_with_D_per_cm": 710}, {"assignment": "bend of CH on two C", "at": "C161 C162 C163 C164 C165", "modes": 1, "harmonic_per_cm": {"r²SCAN+rVV10": 717, "rev-vdW-DF2": 690, "PBEsol": 695}, "harmonic_with_D_per_cm": 551}, {"assignment": "skeletal bend at CH on two C", "at": "C161 C163 C164", "share_percent": 66, "modes": 1, "harmonic_per_cm": {"r²SCAN+rVV10": 631, "rev-vdW-DF2": 614, "PBEsol": 608}, "harmonic_with_D_per_cm": 604, "normal_intensity_km_per_mol": {"r²SCAN+rVV10": 0.1, "rev-vdW-DF2": 0.2, "PBEsol": 0.0}}, {"assignment": "skeletal bend at Si on C, N and two O", "at": "Si160", "share_percent": 38, "mixed_with": "skeletal bend at C on two C and Si (18%); skeletal bend at CH on two C (17%)", "coupling_percent": 8, "modes": 1, "harmonic_per_cm": {"r²SCAN+rVV10": 496, "rev-vdW-DF2": 481, "PBEsol": 476}, "in_plane_intensity_km_per_mol": {"PBEsol": 1.1}}, {"assignment": "skeletal bend at Si on C, N and two O", "at": "Si160", "share_percent": 36, "mixed_with": "skeletal bend at CH on two C (28%)", "coupling_percent": 8, "modes": 1, "harmonic_per_cm": {"r²SCAN+rVV10": 397, "rev-vdW-DF2": 384, "PBEsol": 377}, "harmonic_with_D_per_cm": 376, "in_plane_intensity_km_per_mol": {"PBEsol": 0.4}}, {"assignment": "skeletal bend at CH on two C", "at": "C161 C162 C164", "share_percent": 55, "coupling_percent": 4, "modes": 1, "harmonic_per_cm": {"r²SCAN+rVV10": 395, "rev-vdW-DF2": 381, "PBEsol": 384}, "harmonic_with_D_per_cm": 342, "in_plane_intensity_km_per_mol": {"PBEsol": 0.1}}], "strongest_left_out_for_their_coupling": ["bend of NH on two Si", "torsion of NH₂ on Si", "wag of NH₂ on Si", "symmetric Si–O stretch of O on C and Si", "skeletal bend at Si on C, N and two O"], "agreement": "rev-vdW-DF2's wavenumbers lie a mean 3.0% below r²SCAN+rVV10's, and it agrees on the order of 115 of 115 pairs of bands 20 to 200 cm⁻¹ apart. PBEsol's wavenumbers lie a mean 3.0% below r²SCAN+rVV10's, and it agrees on the order of 114 of 115 pairs of bands 20 to 200 cm⁻¹ apart."}, "difference_spectrum": {"about": "r²SCAN+rVV10's harmonic spectrum of the moving groups alone, after the step less before, for a field along the normal, with Gaussian lines 20 cm⁻¹ wide at half height. These are its largest peaks above 960 cm⁻¹ that come from the bands given, each as the km/mol of one line of the same height. A band that only shifts makes a loss beside a gain, though one of the two can be too low or too weak to be listed. Gases aren't included. Nor are any groups that were held, whose intensities can change by as much or more, as an adsorbate screens or turns them.", "peaks": [{"per_cm": 3605, "mostly": "antisymmetric N–H stretch of weakly hydrogen-bonded NH₂ on Si"}, {"per_cm": 3586, "mostly": "antisymmetric N–H stretch of weakly hydrogen-bonded NH₂ on Si"}, {"per_cm": 3476, "mostly": "symmetric N–H stretch of weakly hydrogen-bonded NH₂ on Si"}, {"per_cm": 3238, "mostly": "N–H stretch of hydrogen-bonded NH on two Si"}, {"per_cm": 3081, "mostly": "antisymmetric C–H stretch of CH₃ on O"}, {"per_cm": 2987, "gain": 33, "mostly": "symmetric C–H stretch of CH₃ on O"}, {"per_cm": 1534, "mostly": "scissor of NH₂ on Si"}, {"per_cm": 1237, "mostly": "bend of NH on two Si"}, {"per_cm": 1200, "mostly": "rock of CH₃ on O"}, {"per_cm": 1139, "mostly": "C–C stretch of CH on two C"}, {"per_cm": 1087, "mostly": "O–C stretch of CH₃ on O"}, {"per_cm": 991, "mostly": "antisymmetric Si–N stretch of NH on two Si"}], "held_groups": "By PBEsol's forces in fields of ±0.1 V/Å, and with each bond as a local mode, the held bonds' stretches' summed normal intensity goes from 231 to 202 km/mol for 21 N–H."}, "run_times": ["r²SCAN+rVV10 relaxation in VASP, after a rough warm-up in PBEsol, 2 runs (159 to 180 atoms): 837 to 5,996 s each on 32 vCPUs (AMD EPYC).", "r²SCAN+rVV10 force constants and dipole derivatives by finite differences in VASP, after a rough warm-up in PBEsol, 16 runs (159 to 180 atoms): 1,017 to 7,606 s each on 32 vCPUs (AMD EPYC, Intel Xeon).", "rev-vdW-DF2 relaxation in VASP, after a rough warm-up in PBEsol, 2 runs (159 to 180 atoms): 1,133 to 4,413 s each on 16 vCPUs (AMD EPYC, Intel Xeon).", "rev-vdW-DF2 force constants and dipole derivatives by finite differences in VASP, after a rough warm-up in PBEsol, 11 runs (159 to 180 atoms): 921 to 8,383 s each on 16 vCPUs (AMD EPYC, Intel Xeon).", "PBEsol relaxation in VASP, after a rough warm-up in PBEsol, 3 runs (159 to 180 atoms): 748 to 4,056 s each on 16 vCPUs (AMD EPYC).", "PBEsol force constants and dipole derivatives by finite differences in VASP, after a rough warm-up in PBEsol, 11 runs (159 to 180 atoms): 555 to 5,990 s each on 16 vCPUs (AMD EPYC, Intel Xeon).", "PBEsol Born charges by perturbation theory in VASP, after a rough warm-up in PBEsol, 2 runs (159 to 180 atoms): 4,001 to 4,099 s each on 16 vCPUs (AMD EPYC).", "PBEsol forces in two fields along the normal in VASP, after a rough warm-up in PBEsol, 2 runs (159 to 180 atoms): 367 to 720 s each on 16 vCPUs (AMD EPYC)."]}